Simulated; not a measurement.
{"formula": "FeNi5Al6", "space_group": "Cmmm", "property": "orbital make-up of the electronic states", "method": {"name": "r²SCAN, with Löwdin's projections of the states", "program": "our DFT code", "known_error": "In our tests on 61 crystals, our DFT code and VASP agreed within 0.05 eV on a centre and 1 point on a share nine times in ten, but another choice of orbitals often changes a share by 10 to 60% of itself, and typically moves a centre by 0.1 eV, or by 0.3 for an early metal's d and 0.7 for a metal's p."}, "notes": ["Our DFT code projects the states on free atoms' orbitals, made orthogonal by Löwdin's method, and our own script averages over energy, so counts and shares are approximate.", "A shell's centre is the mean energy of the middle 80% of its filled states, over all its element's atoms, and its marks are the means around their 10% and 90% points. Its count includes its share of the bonds, so a formally empty shell has one too.", "Energies are from the Fermi level, and states are counted down to −12 eV, or −17 for Al 3p. A shell may have gaps between its marks, so its centre is a mean and needn't be a level. Weight in a distant band can pull a mark far out, and the centre too.", "Densities of states are of both spins, and are converged to about 5%, except beside narrow peaks and in dips. Those at the Fermi level are averaged over about 0.1 eV, so beside a steep edge they take in its tail.", "The rest of the states lies in shells that aren't named, such as most elements' outer s, or in no orbital, as between the atoms. Most metals' empty p shells aren't projected on, so their neighbours' counts and shares take in part of that weight.", "The remaining notes are on the crystal's structure and ground state.", "r²SCAN puts the magnetic metals Cr, Fe and Co too low in energy beside many of their compounds, so one that has been made can seem unstable, most of all where that element is among its competing phases.", "r²SCAN can give a metal moments that are too large, or that the real one lacks, and can choose the wrong order."], "structure": {"cell": {"a": 4.042, "b": 12.132, "c": 5.767}, "sites": [["Fe", "2a", 0, 0, 0], ["Ni", "2d", 0, 0, 0.5], ["Ni", "4i", 0, 0.3308, 0], ["Ni", "4j", 0, 0.3306, 0.5], ["Al", "4l", 0, 0.5, 0.2491], ["Al", "8n", 0, 0.1653, 0.2496]], "relaxed_in": "r²SCAN", "starting_structure": "a calculated one from the Alexandria database"}, "values": {"filled_shells": {"Fe 3d": {"electrons_per_atom": 7.1, "centre_eV": -1.75, "lower_mark_eV": -4.0, "upper_mark_eV": -0.6}, "Ni 3d": {"electrons_per_atom": 9.0, "centre_eV": -2.44, "lower_mark_eV": -4.1, "upper_mark_eV": -1.2}, "Al 3p": {"electrons_per_atom": 2.4, "centre_eV": -4.49, "lower_mark_eV": -8.4, "upper_mark_eV": -1.3}}, "states_at_the_fermi_level_per_eV_per_atom": 0.36, "mean_states_per_eV_per_atom_in_ranges_from_the_fermi_level": {"−1.5 to 0 eV": 0.63, "−0.3 to 0 eV": 0.42, "0 to 0.3 eV": 0.34, "0 to 1.5 eV": 0.3}, "shares_at_the_fermi_level_percent": {"Ni 3d": 45, "Al 3p": 28, "Fe 3d": 14, "the rest": 13}, "states_at_the_fermi_level_per_eV_per_atom_of_its_element": {"Fe 3d": 0.62, "Ni 3d": 0.38, "Al 3p": 0.2}}, "ground_state": {"method": "r²SCAN", "program": "our DFT code", "energy_above_hull_meV_per_atom": 10, "magnetic_order": "ferromagnetic"}, "notes_on_the_results": {"notes": ["Within 1.5 eV of the Fermi level the density of states, per eV and atom and averaged over about 0.1 eV, is highest (1.14) at the lower end of that range. Within 1.5 eV of the Fermi level it is lowest (0.25) at +0.95 eV."]}, "run_times": {"this_property": ["Our DFT code, r²SCAN single point with density of states (12 atoms, 486 k-points, 3,468-point k-mesh for the density of states, spin-polarised): 64 s on 16 vCPUs (AMD EPYC)."]}}